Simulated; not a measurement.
{"material": "Sn(100) on HfN(110) (rock salt structure)", "family": "metal films on conducting carbides and nitrides", "design": {"metal": "Sn(100)", "substrate": "HfN(110)"}, "interface": "Sn(100) on HfN(110) (rock salt structure)", "metal_structure": "β-tin", "model": "A clean film on a clean face, at 0 K. It is strained to a common cell with at least six of its atoms to a layer, and never to a smaller one or a multiple of that, even where the two lattices match, so it usually meets the face at many different sites. The work of adhesion is the work to part them, or twice the metal's surface energy if that is less. The contact angle follows from it by the Young–Dupré equation.", "method": "r²SCAN+rVV10 with PAW at 450 eV, in the DFT code. The learned potential PET-MAD searched for the face's reconstruction and the film's placing, and DFT relaxed the lowest that it found, with the ceramic's lower half held and the film's outer layers rigid. There is no dipole correction. Each material's crystal and surface energy, and an insulator's band edges, were calculated once beforehand, and aren't among this design's timed runs.", "check_against_measurements": {"summary": "The work of adhesion was compared with published wetting, mostly read at second hand (Samsonov 1980, Xiao 1996, Nicholas 1998, Frage 2002, and others). Nearly all is of liquid drops, whose works were divided by 0.78, the median ratio of the liquids' measured tensions to the calculated surface energies. Only six pairs on these crystals were scored, too few for a verdict. Changes between Ag, Cu, Co and Ni on TiN were 0.89 J/m² off, against 1.68 for predicting none. The one change of substrate was 2.7 J/m² off, against a single doubtful angle for Co on ZrN, so the least change is supported only for a change of metal. On TiN and TiC, Ag, Cu, Co and Sn came out 0.5 to 1.2 J/m² too high. Pairs that reacted in the laboratory or were disputed were left out, though some are allowed here, such as Co on TiC. The angle was not scored, and the height is unchecked. Those six are all on the rock salt structure. Two that were found later, Cu on Mo₂C and Ag on Ti₂SnC, were missed by 0.1 and 0.2 J/m². The second was calculated to wet fully, so its value is just twice silver's surface energy. The other structures are unchecked, as are films of Sb, Bi and compounds.", "properties": {"work of adhesion": {"bar": "missed, with an error in a change of 1.30 J/m² where at most 0.45 was allowed, on 4 independent changes where 8 were needed", "least_change_taken_as_resolved": "1.5 J/m²"}}}, "caution": "Some of these results are doubtful; see the notes after them.", "work_of_adhesion_J_per_m2": 1.19, "work_to_part_J_per_m2": 2.23, "work_to_part_before_sides_relax_J_per_m2": 2.39, "work_to_part_by_PET_MAD_J_per_m2": 1.82, "given_back_as_sides_relax_J_per_m2": {"film": 0.07, "ceramic": 0.09}, "contact_angle_degrees": 0, "metal_surface_energy_J_per_m2": 0.59, "ceramic_surface_energy_mean_of_both_faces_J_per_m2": 3.13, "first_layer_above_highest_ceramic_atom_angstrom": 2.45, "first_layer_to_nearest_ceramic_atom": {"Sn–N": {"least_angstrom": 2.98, "mean_angstrom": 3.27, "film_atoms": 10, "film_atoms_near_the_least": 6, "near_means_within_angstrom": 0.35}, "Sn–Hf": {"least_angstrom": 2.84, "mean_angstrom": 3.09, "film_atoms": 10, "film_atoms_near_the_least": 8, "near_means_within_angstrom": 0.35}}, "in_the_top_angstrom_of_a_cell_of_the_bare_face": "1 Hf and 1 N", "area_angstrom2": 86.5, "film_principal_strains": [-0.0085, -0.0575], "angle_as_laid_between_film_shortest_in_plane_bond_and_face_shortest_repeat_degrees": 38.9, "k_mesh": [5, 2, 1], "structure_relaxed_by_PET_MAD": {"cell_angstrom": [[3.193, 4.515, 0.0], [-12.77, 9.03, 0.0], [0.0, 0.0, 30.631]], "elements": ["N", "N", "N", "N", "N", "N", "Hf", "Hf", "Hf", "Hf", "Hf", "Hf", "N", "N", "N", "N", "N", "N", "Hf", "Hf", "Hf", "Hf", "Hf", "Hf", "N", "N", "N", "N", "N", "N", "Hf", "Hf", "Hf", "Hf", "Hf", "Hf", "N", "N", "N", "N", "N", "N", "Hf", "Hf", "Hf", "Hf", "Hf", "Hf", "N", "N", "N", "N", "N", "N", "Hf", "Hf", "Hf", "Hf", "Hf", "Hf", "N", "N", "N", "N", "N", "N", "Hf", "Hf", "Hf", "Hf", "Hf", "Hf", "Sn", "Sn", "Sn", "Sn", "Sn", "Sn", "Sn", "Sn", "Sn", "Sn", "Sn", "Sn", "Sn", "Sn", "Sn", "Sn", "Sn", "Sn", "Sn", "Sn", "Sn", "Sn", "Sn", "Sn", "Sn", "Sn", "Sn", "Sn", "Sn", "Sn", "Sn", "Sn", "Sn", "Sn", "Sn", "Sn", "Sn", "Sn", "Sn", "Sn"], "positions_angstrom": [[-9.58, 11.292, 5.567], [-6.387, 6.777, 5.567], [-9.58, 6.777, 5.567], [-3.194, 6.777, 5.567], [-0.002, 2.262, 5.567], [-3.194, 2.262, 5.567], [-9.579, 9.034, 5.5], [-6.387, 4.519, 5.5], [-6.387, 9.034, 5.5], [-3.194, 4.519, 5.5], [-0.002, 0.004, 5.5], [-0.002, 4.519, 5.5], [-7.983, 9.035, 7.036], [-4.79, 4.52, 7.036], [-4.79, 9.035, 7.036], [-1.598, 4.52, 7.036], [-11.175, 9.035, 7.036], [1.595, 4.52, 7.036], [-7.983, 11.292, 6.962], [-4.791, 6.777, 6.962], [-7.983, 6.777, 6.962], [-1.598, 6.777, 6.962], [1.594, 2.262, 6.962], [-1.598, 2.262, 6.962], [-9.578, 11.288, 8.647], [-6.385, 6.772, 8.647], [-9.578, 6.772, 8.647], [-3.193, 6.772, 8.647], [-0.0, 2.258, 8.647], [-3.193, 2.258, 8.647], [-9.578, 9.03, 8.647], [-6.385, 4.515, 8.647], [-6.385, 9.03, 8.647], [-3.193, 4.515, 8.647], [0.0, 0.0, 8.647], [-0.0, 4.515, 8.647], [-7.977, 9.041, 10.268], [-4.757, 4.522, 10.227], [-4.805, 9.046, 10.232], [-1.628, 4.51, 10.227], [-11.179, 9.022, 10.269], [1.612, 4.502, 10.232], [-7.985, 11.289, 10.297], [-4.786, 6.789, 10.262], [-7.979, 6.793, 10.266], [-1.598, 6.774, 10.257], [1.589, 2.239, 10.267], [-1.604, 2.244, 10.262], [-9.582, 11.268, 11.978], [-6.337, 6.805, 11.903], [-9.573, 6.788, 11.978], [-3.174, 6.774, 11.898], [-0.049, 2.221, 11.903], [-3.211, 2.252, 11.897], [-9.581, 9.027, 11.969], [-6.365, 4.533, 11.813], [-6.358, 9.073, 11.947], [-3.195, 4.514, 11.927], [-0.034, -0.045, 11.948], [-0.026, 4.495, 11.813], [-7.961, 9.042, 13.322], [-4.809, 4.524, 13.271], [-4.704, 9.057, 13.266], [-1.576, 4.5, 13.274], [-11.197, 9.011, 13.324], [1.51, 4.482, 13.266], [-7.985, 11.288, 13.674], [-4.728, 6.824, 13.517], [-7.892, 6.832, 13.456], [-1.596, 6.772, 13.509], [1.503, 2.197, 13.456], [-1.66, 2.21, 13.516], [-3.027, 9.117, 15.198], [-5.597, 10.9, 16.169], [-7.755, 13.032, 16.309], [-10.111, 14.888, 16.133], [-12.883, 16.586, 16.04], [-5.851, 7.697, 16.135], [-8.211, 9.542, 16.308], [-10.37, 11.675, 16.17], [-12.921, 13.466, 15.186], [-15.855, 15.022, 16.035], [-3.15, 6.176, 19.031], [-5.749, 7.869, 19.145], [-8.256, 9.771, 19.246], [-10.743, 11.677, 19.16], [-13.353, 13.422, 19.242], [-2.606, 9.15, 19.247], [-5.217, 10.897, 19.163], [-7.707, 12.803, 19.247], [-10.216, 14.707, 19.143], [-12.816, 16.396, 19.032], [-3.031, 9.477, 22.197], [-5.585, 11.283, 22.197], [-8.139, 13.089, 22.197], [-10.694, 14.895, 22.197], [-13.248, 16.701, 22.197], [-5.266, 7.671, 22.197], [-7.82, 9.477, 22.197], [-10.374, 11.283, 22.197], [-12.928, 13.089, 22.197], [-15.482, 14.895, 22.197], [-3.35, 6.316, 25.131], [-5.905, 8.122, 25.131], [-8.459, 9.928, 25.131], [-11.013, 11.734, 25.131], [-13.567, 13.54, 25.131], [-2.393, 9.026, 25.131], [-4.947, 10.832, 25.131], [-7.501, 12.638, 25.131], [-10.055, 14.444, 25.131], [-12.609, 16.25, 25.131]]}, "structure_relaxed_by_DFT": {"cell_angstrom": [[3.193, 4.515, 0.0], [-12.77, 9.03, 0.0], [0.0, 0.0, 30.631]], "elements": ["N", "N", "N", "N", "N", "N", "Hf", "Hf", "Hf", "Hf", "Hf", "Hf", "N", "N", "N", "N", "N", "N", "Hf", "Hf", "Hf", "Hf", "Hf", "Hf", "N", "N", "N", "N", "N", "N", "Hf", "Hf", "Hf", "Hf", "Hf", "Hf", "N", "N", "N", "N", "N", "N", "Hf", "Hf", "Hf", "Hf", "Hf", "Hf", "N", "N", "N", "N", "N", "N", "Hf", "Hf", "Hf", "Hf", "Hf", "Hf", "N", "N", "N", "N", "N", "N", "Hf", "Hf", "Hf", "Hf", "Hf", "Hf", "Sn", "Sn", "Sn", "Sn", "Sn", "Sn", "Sn", "Sn", "Sn", "Sn", "Sn", "Sn", "Sn", "Sn", "Sn", "Sn", "Sn", "Sn", "Sn", "Sn", "Sn", "Sn", "Sn", "Sn", "Sn", "Sn", "Sn", "Sn", "Sn", "Sn", "Sn", "Sn", "Sn", "Sn", "Sn", "Sn", "Sn", "Sn", "Sn", "Sn"], "positions_angstrom": [[-9.58, 11.292, 5.567], [-6.387, 6.777, 5.567], [-9.58, 6.777, 5.567], [-3.194, 6.777, 5.567], [-0.002, 2.262, 5.567], [-3.194, 2.262, 5.567], [-9.579, 9.034, 5.5], [-6.387, 4.519, 5.5], [-6.387, 9.034, 5.5], [-3.194, 4.519, 5.5], [-0.002, 0.004, 5.5], [-0.002, 4.519, 5.5], [-7.983, 9.035, 7.036], [-4.79, 4.52, 7.036], [-4.79, 9.035, 7.036], [-1.598, 4.52, 7.036], [-11.175, 9.035, 7.036], [1.595, 4.52, 7.036], [-7.983, 11.292, 6.962], [-4.791, 6.777, 6.962], [-7.983, 6.777, 6.962], [-1.598, 6.777, 6.962], [1.594, 2.262, 6.962], [-1.598, 2.262, 6.962], [-9.578, 11.288, 8.647], [-6.385, 6.772, 8.647], [-9.578, 6.772, 8.647], [-3.193, 6.772, 8.647], [0.0, 2.258, 8.647], [-3.193, 2.258, 8.647], [-9.578, 9.03, 8.647], [-6.385, 4.515, 8.647], [-6.385, 9.03, 8.647], [-3.193, 4.515, 8.647], [0.0, 0.0, 8.647], [0.0, 4.515, 8.647], [-7.984, 9.034, 10.26], [-4.787, 4.518, 10.237], [-4.793, 9.034, 10.244], [-1.598, 4.513, 10.236], [-11.173, 9.026, 10.26], [1.601, 4.511, 10.243], [-7.981, 11.288, 10.303], [-4.791, 6.776, 10.269], [-7.983, 6.782, 10.268], [-1.596, 6.773, 10.258], [1.598, 2.248, 10.268], [-1.594, 2.255, 10.268], [-9.579, 11.282, 11.93], [-6.357, 6.774, 11.863], [-9.577, 6.779, 11.93], [-3.188, 6.776, 11.867], [-0.028, 2.255, 11.863], [-3.196, 2.254, 11.866], [-9.578, 9.03, 11.952], [-6.386, 4.504, 11.905], [-6.377, 9.052, 11.934], [-3.191, 4.515, 11.897], [-0.009, -0.022, 11.935], [0.001, 4.526, 11.904], [-7.974, 9.024, 13.294], [-4.788, 4.507, 13.24], [-4.767, 9.057, 13.246], [-1.596, 4.523, 13.239], [-11.182, 9.037, 13.294], [1.574, 4.49, 13.245], [-7.982, 11.288, 13.636], [-4.758, 6.731, 13.493], [-7.931, 6.774, 13.432], [-1.595, 6.773, 13.468], [1.545, 2.255, 13.436], [-1.627, 2.297, 13.496], [-2.847, 9.234, 16.081], [-5.606, 10.989, 16.119], [-7.794, 13.082, 16.23], [-10.21, 14.802, 16.031], [-12.897, 16.54, 15.985], [-5.737, 7.79, 16.028], [-8.155, 9.508, 16.232], [-10.344, 11.606, 16.116], [-13.108, 13.358, 16.067], [-15.828, 15.085, 15.988], [-3.18, 6.209, 18.93], [-5.762, 7.915, 18.992], [-8.281, 9.81, 19.119], [-10.775, 11.696, 19.021], [-13.362, 13.437, 19.048], [-2.592, 9.154, 19.045], [-5.178, 10.894, 19.024], [-7.672, 12.781, 19.119], [-10.191, 14.676, 18.994], [-12.775, 16.382, 18.928], [-3.029, 9.49, 22.015], [-5.583, 11.296, 22.015], [-8.137, 13.102, 22.015], [-10.691, 14.908, 22.015], [-13.245, 16.714, 22.015], [-5.264, 7.684, 22.015], [-7.818, 9.49, 22.015], [-10.372, 11.296, 22.015], [-12.926, 13.102, 22.015], [-15.48, 14.908, 22.015], [-3.348, 6.329, 24.949], [-5.902, 8.135, 24.949], [-8.456, 9.941, 24.949], [-11.01, 11.747, 24.949], [-13.564, 13.553, 24.949], [-2.39, 9.038, 24.949], [-4.944, 10.844, 24.949], [-7.498, 12.65, 24.949], [-10.052, 14.456, 24.949], [-12.606, 16.262, 24.949]]}, "work_of_adhesion_is_capped": "The calculated work to part is larger than the metal's own work of cohesion, so the work of adhesion is the latter. The work to part is the interface's, and a margin of under about 0.1 J/m² doesn't settle which would break first.", "notes_on_the_results": {"known_limit": "The work to part is the strained film's, while the metal's surface energy is the unstrained one. The contact angle, the cap on the work of adhesion and any interface energy therefore mix the two, and may be biased where the strain changes the film's area by over 5%, as it does in this cell. The size of that bias wasn't calculated. ", "warnings": ["The ceramic's top, from which the height is taken, is at its highest Hf, and 0.23 Å above the bare face's. Of the atoms in its outer 1 Å, 1 of 6 Hf has risen by 0.23 Å and 2 of 6 N have sunk by 0.10 Å. The rest have kept their heights within 0.1 Å."]}, "run_times": ["search of a film's placings with PET-MAD (112 atoms): 57 s on 16 vCPUs (AMD EPYC).", "r²SCAN+rVV10 relaxation of a slab, 6 runs (40 to 112 atoms): 57 to 4,922 s each on 16 vCPUs (AMD EPYC, Intel Xeon)."]}